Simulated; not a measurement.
{"formula": "Ba2ScNpS6", "space_group": "P2_1/c", "property": "magnetic ordering temperature, exchange couplings and magnons", "method": {"name": "r²SCAN+rVV10 fit to collinear orders' energies, with a classical Monte Carlo", "program": "The DFT code and UppASD 6.0.2", "known_error": "Our tests had too few crystals with such spins to give its error."}, "notes": ["These values belong to the calculated collinear order, which may well not be the real one, and another order would have others.", "The couplings are from the energies of collinear orders, with the relaxed crystal held. 13 runs were made, in cells of up to 40 atoms. The k-meshes have 16 to 36 points.", "The Curie–Weiss temperature is much rougher than an ordering temperature, and can have the wrong sign where couplings compete.", "With the same couplings, quantum spins S would have mean-field and Curie–Weiss temperatures (S + 1)/S times as large as these classical ones.", "The remaining notes are on the crystal's structure and ground state.", "A partly filled 5f shell has several states in r²SCAN, and a calculation can end in one that is up to 0.1 eV per atom above the lowest, with another gap and another ranking of the magnetic orders.", "The ground state's moments on neptunium are the spins alone, without the orbital moments that spin–orbit coupling brings. The real moments on neptunium, and their order, may be quite different, or they may vanish.", "r²SCAN puts the filled 5f levels of neptunium too high and the empty ones too low, so the real gap may be much wider than r²SCAN's.", "With spin–orbit coupling a gap in r²SCAN+rVV10 is usually too narrow, so it needn't be nearer the real one than the gap without.", "r²SCAN+rVV10 can choose the wrong magnetic order, or give one to a crystal that really has none."], "caution": "Some of these results are doubtful; see the notes after them.", "structure": {"cell": {"a": 7.073, "b": 7.186, "c": 12.305, "beta": 124.97}, "sites": [["Ba", "4e", 0.238, 0.0479, 0.7492], ["Sc", "2a", 0, 0, 0], ["Np", "2d", 0.5, 0, 0.5], ["S", "4e", 0.1739, 0.212, 0.4652], ["S", "4e", 0.2534, 0.7092, 0.4645], ["S", "4e", 0.3162, 0.0066, 0.2479]], "relaxed_in": "r²SCAN+rVV10", "starting_structure": "a calculated one from the Alexandria database"}, "values": {"neel_temperature_K": null}, "ground_state": {"method": "r²SCAN+rVV10", "program": "dft", "energy_above_hull_meV_per_atom": 41, "magnetic_order": "antiferromagnetic"}, "notes_on_the_results": {"notes": ["The fit is too poor for any of the figures below to be given as a value. Such a misfit comes from couplings of more than two spins, from orbitals that are filled differently in different orders, or from longer couplings than could be fitted.", "They are fitted to E = −Σ J e·e over pairs of unit vectors, so a positive J favours parallel spins. There are 4 couplings, out to 7.2 Å, which take in those of longer bonds. Of the couplings, 1 is too small to tell from none, and taken as none. The fit misses the energies by 1.7 meV per spin, where those energies span 10 meV per spin. The spins are Np 2.0 μB, by the orders' net moments. Spin–orbit coupling is left out, and the functional describes the f moments of Np badly, so what follows may be far from the truth.", "The chief couplings in meV, each with the first atom's number of such neighbours and how their spins lie: Np–Np −1.17 (4 at 7.13 Å, half opposed), +0.89 (4 at 7.13 Å, half opposed), −3.18 (2 at 7.19 Å, opposed).", "All of one atom's couplings add up to: Np +6.36 meV. In such a sum each counts as positive where it favours this order. In the model, parallel spins lie 6.9 meV per spin above this order, with the structure held.", "Cooled in UppASD, the model ends in a spiral or canted state, 0.66 meV per spin below this order. That gain is 17.2% of the cooled state's energy. In that state the Np–Np pairs at 7.13 Å that are opposed in this order have a mean cosine of 0.00, and the Np–Np pairs at 7.13 Å that are parallel in this order have a mean cosine of 0.00. The gain is under twice what the fit misses its own energies by, so it doesn't show which state is really lower.", "In a classical Monte Carlo (UppASD) the cooled state orders at 13 K, against 30 K in mean field. That state isn't the collinear order that was calculated. The Curie–Weiss temperature is −29 K for these classical spins.", "The remaining notes are on the crystal's structure and ground state.", "The ground state's band edges weren't searched for again with spin–orbit coupling, so its gap with that may be too wide."]}, "run_times": {"this_property": ["r²SCAN+rVV10 single point, 13 runs (spin-polarised): from 73 s (20 atoms, 36 k-points) to 6.1 min (40 atoms, 16 k-points) on 16 vCPUs (Intel Xeon), summing to 47 min.", "UppASD, classical Heisenberg Monte Carlo temperature scan with the model's ground state (4 spins and 20 couplings per cell, supercells of some thousands of spins): 40 s on 16 vCPUs (AMD EPYC).", "Together these used 13 vCPU-hours."]}}